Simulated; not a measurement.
{"formula": "C21H18O7", "space_group": "P1", "property": "Bader charges", "method": {"name": "r²SCAN+rVV10, with Bader's analysis of the density", "program": "our DFT code", "known_error": "In our tests on over 100 crystals, our DFT code's and VASP's mean charges of an element differed by 0.01 e in the median, and by about 0.3 e at most, in perchlorates, where our DFT code's match a calculation with all the electrons."}, "notes": ["Sites are numbered by element in the order of the structure's list, and are given only where an element's atoms differ by 0.05 e or more.", "A Bader charge is not an oxidation state: in a salt it's usually smaller, and in an alloy it also counts how the atoms share the space.", "Our own script averages the atoms' charges, and gives any maximum of the density on a bond between two like atoms of a non-metal or metalloid to those atoms."], "caution": "The crystal's structure or ground state is in some doubt; see the notes after the results.", "values": {"mean_charges_e": {"C": 0.31, "H": 0.1, "O": -1.18}, "charges_of_unlike_sites_e": {"C1": -0.03, "C2": 0.45, "C3": -0.02, "C4": 0.53, "C5": -0.03, "C6": 0.03, "C7": 0.61, "C8": -0.02, "C9": 0.54, "C10": -0.04, "C11": -0.01, "C12": 0.02, "C13": -0.01, "C14": 0.43, "C15": 0.48, "C16": 0.02, "C17": 0.71, "C18": 1.53, "C19": -0.02, "C20": 0.47, "C21": 0.85, "H1": 0.04, "H2": 0.06, "H3": 0.09, "H4": 0.05, "H5": 0.1, "H6": 0.1, "H7": 0.06, "H8": 0.12, "H9": 0.09, "H10": 0.02, "H11": 0.04, "H12": 0.09, "H13": 0.05, "H14": 0.05, "H15": 0.65, "H16": 0.09, "H17": 0.02, "H18": 0.04, "O1": -1.16, "O2": -1.14, "O3": -1.16, "O4": -1.16, "O5": -1.21, "O6": -1.23, "O7": -1.2}, "mean_basin_volumes_Å3": {"C": 9.3, "H": 5.9, "O": 15.2}}, "structure": {"cell": {"a": 3.753, "b": 8.085, "c": 14.442, "alpha": 72.1, "beta": 85.26, "gamma": 84.18}, "sites": [["C", "1a", 0, 0, 0], ["C", "1a", 0.0504, 0.2601, 0.4508], ["C", "1a", 0.0446, 0.9755, 0.2118], ["C", "1a", 0.066, 0.9811, 0.3061], ["C", "1a", 0.1088, 0.1259, 0.0326], ["C", "1a", 0.1384, 0.1188, 0.1327], ["C", "1a", 0.1858, 0.1278, 0.3239], ["C", "1a", 0.2562, 0.265, 0.1499], ["C", "1a", 0.2799, 0.27, 0.2446], ["C", "1a", 0.3698, 0.5703, 0.6574], ["C", "1a", 0.3957, 0.7394, 0.5942], ["C", "1a", 0.472, 0.5254, 0.7525], ["C", "1a", 0.5249, 0.8644, 0.6267], ["C", "1a", 0.507, 0.5475, 0.1858], ["C", "1a", 0.6027, 0.6521, 0.7843], ["C", "1a", 0.6289, 0.8224, 0.7227], ["C", "1a", 0.7602, 0.9463, 0.7618], ["C", "1a", 0.8492, 0.7151, 0.9171], ["C", "1a", 0.8516, 0.8962, 0.8596], ["C", "1a", 0.8482, 0.7019, 0.3757], ["C", "1a", 0.964, 0.0295, 0.8972], ["H", "1a", 0.0451, 0.6367, 0.3356], ["H", "1a", -0.0404, 0.2028, 0.5266], ["H", "1a", 0.1769, 0.2471, 0.9785], ["H", "1a", 0.2651, 0.4718, 0.6326], ["H", "1a", 0.3075, 0.7755, 0.5207], ["H", "1a", 0.3257, 0.3744, 0.0881], ["H", "1a", 0.2881, 0.6084, 0.1382], ["H", "1a", 0.4503, 0.3954, 0.8023], ["H", "1a", 0.5458, 0.9956, 0.5785], ["H", "1a", 0.5979, 0.6416, 0.2167], ["H", "1a", 0.5979, 0.7356, 0.3381], ["H", "1a", 0.7258, 0.5019, 0.1432], ["H", "1a", 0.8232, 0.3231, 0.4069], ["H", "1a", 0.798, 0.6155, 0.4491], ["H", "1a", 0.8988, 0.1661, 0.7514], ["H", "1a", 0.9325, 0.8751, 0.0487], ["H", "1a", 1.2421, 0.3557, 0.4458], ["H", "1a", 0.9441, 0.8644, 0.1989], ["O", "1a", -0.0229, 0.8523, 0.3879], ["O", "1a", 0.2178, 0.119, 0.418], ["O", "1a", 0.3917, 0.4072, 0.2669], ["O", "1a", 0.7086, 0.6022, 0.8773], ["O", "1a", 0.7899, 0.105, 0.705], ["O", "1a", 0.9669, 0.6481, 0.9971], ["O", "1a", 1.0145, 0.1782, 0.8367]], "relaxed_in": "r²SCAN+rVV10", "starting_structure": "a measured one from the Crystallography Open Database"}, "ground_state": {"method": "r²SCAN+rVV10", "program": "our DFT code", "energy_above_hull_meV_per_atom": 251, "magnetic_order": "none"}, "notes_on_the_results": {"notes": ["The remaining notes are on the crystal's structure and ground state.", "Its volume ends 10% smaller and its cell's a ends 9% shorter than in the measured structure from which it began. The calculation leaves out thermal and zero-point expansion.", "In our tests on crystals of molecules, so narrow a gap in r²SCAN+rVV10 was typically 25 to 40% narrower than HSE06's, which may itself be too narrow."]}, "run_times": {"this_property": ["Our DFT code, r²SCAN+rVV10 single point with Bader charges (46 atoms, 112 k-points): 40 s on 16 vCPUs (AMD EPYC)."]}}